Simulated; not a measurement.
{"reaction": "[Zn(NHMe)2]2 → 2 Zn(NHMe)2", "what": "Splitting the dimer of bis(methylamido)zinc, in the gas", "ligands": {"NHMe": "methylamido"}, "about": "Each species is calculated as one uncharged molecule in vacuum, in its lowest form found, whatever its form in a real solid, liquid or vapour. Molecules are chosen to fill series, and some have never been made.", "series": ["Splitting the dimer of ZnZ2, in the gas"], "method": {"program": "The DFT code, in Gaussian basis sets, with all electrons and scalar relativity (X2C).", "structures": "Shapes, conformers and spins were searched with the learned potential OrbMol-v2. The lowest few of each spin were then relaxed in PBE0-D3(BJ), which also gave the harmonic vibrations. That used x2c-TZVPPall on C and H, and the energies' basis on other atoms.", "energies": "Single points on those structures, each with a search for lower electronic states, in x2c-TZVPPall (quadruple zeta from K on) with added diffuse functions, and with no counterpoise correction. Open shells are unrestricted, and so is a singlet where that lowers it. Each species has the spin that is lowest in ωB97M-V, which is the main method. ωB97M(2) is a double hybrid.", "CCSD(T)": "On restricted Hartree–Fock orbitals, in x2c-TZVPPall, plus MP2's change on going to x2c-QZVPPall with added diffuse functions. Hf to Hg instead have cc-pwCVTZ-PP and cc-pwCVQZ-PP, with core potentials. The valence is correlated, with any shells just under it, and the rest is frozen. It isn't extrapolated to a complete basis.", "thermal_terms": "An ideal gas at 1 bar, of rigid rotors with PBE0-D3(BJ)'s unscaled harmonic vibrations. The entropy of modes under about 100 cm⁻¹ is damped by Grimme's formula. Only one conformer counts, so entropies and free energies of floppy molecules are rough. All the methods share these terms, and the spin–orbit shift.", "charges_and_bond_orders": "Intrinsic charges and spin populations come from the DFT code's own form of intrinsic atomic orbitals, and bond orders are Wiberg–Mayer indices in similar orbitals.", "spin_orbit_coupling": "Only degenerate radicals' first-order lowering is counted, from their PBE0 orbitals, or for a free atom from the DFT code's built-in PBE atom."}, "check_against_measurements": "This reaction counts as unchecked, as the check had too few cases like it. On 20 measured enthalpies of splitting dimers (halides of Li, Na, K, Al, Ga, In, Sn and Fe, and Al2Me6), ωB97M-V is off by a mean of 5 kJ/mol (3.1%), and passes the marks that were set beforehand.", "check_of_the_search": "Of 139 random reactions that were searched again, with 2.5 times the effort and other random starts, 0 of 263 species and 2 of 32 saddles came out over 4 kJ/mol lower. The largest fall in a barrier was 41 kJ/mol (13%). The reaction enthalpies moved by a mean of 0.1 kJ/mol (0.04%). That leaves out 1 whose repeat hadn't ended.", "products_less_reactants": {"enthalpy_at_298_K_kJ_per_mol": {"ωB97M-V": 146.2, "PBE0-D3(BJ)": 147.1, "r²SCAN-D4": 147.3, "ωB97M(2)": 151.3, "CCSD(T)": 162.1}, "agreement": "The 5 values agree on its sign. They span 16 kJ/mol, or 11% of ωB97M-V's.", "its_parts_kJ_per_mol": {"ωB97M-V electronic energy": 152.5, "spin–orbit shift": 0.0, "PBE0-D3(BJ) zero-point energy": -8.0, "heating to 298 K": 1.6}, "PBE0-D3(BJ)_entropy_at_298_K_J_per_mol_K": 193, "ωB97M-V_Gibbs_energy_at_1_bar_kJ_per_mol": {"298 K": 89, "500 K": 49, "700 K": 10}, "D3(BJ)_dispersion's_part_of_PBE0's_value_kJ_per_mol": 20.6}, "ceilings_on_the_rate": {"method": "A rough ceiling, as no path was searched: the equilibrium constant, times the rate at which the two products would rejoin if every collision of hard spheres 5 Å across did so, and at most kT/h. A barrier to rejoining, a change of spin or the need to line up makes the real rate lower, perhaps by powers of ten. It's the forward rate alone, in the high-pressure limit, so a small molecule at a reactor's pressure can be far slower, and a surface far faster. The rates aren't checked against measurements, and an error of 10 kJ/mol changes one 8-fold at 300 °C. The methods share their entropies, whose error can be tenfold too, and isn't in the spread.", "200 °C": {"log10_of_the_rate_per_s": {"ωB97M-V": 3.4, "PBE0-D3(BJ)": 3.3, "r²SCAN-D4": 3.3, "ωB97M(2)": 2.9, "CCSD(T)": 1.7}, "spread_across_methods_in_powers_of_ten": 1.8, "in_ωB97M-V": {"set_by": "the products' parting", "ΔH_kJ_per_mol": 144, "log10_of_the_prefactor_of_exp(−ΔH/RT)_per_s": 19.4}}, "300 °C": {"log10_of_the_rate_per_s": {"ωB97M-V": 6.2, "PBE0-D3(BJ)": 6.1, "r²SCAN-D4": 6.1, "ωB97M(2)": 5.7, "CCSD(T)": 4.8}, "spread_across_methods_in_powers_of_ten": 1.4, "in_ωB97M-V": {"set_by": "the products' parting", "ΔH_kJ_per_mol": 143, "log10_of_the_prefactor_of_exp(−ΔH/RT)_per_s": 19.2}}, "400 °C": {"log10_of_the_rate_per_s": {"ωB97M-V": 8.1, "PBE0-D3(BJ)": 8.1, "r²SCAN-D4": 8.1, "ωB97M(2)": 7.8, "CCSD(T)": 6.9}, "spread_across_methods_in_powers_of_ten": 1.2, "in_ωB97M-V": {"set_by": "the products' parting", "ΔH_kJ_per_mol": 141, "log10_of_the_prefactor_of_exp(−ΔH/RT)_per_s": 19.1}}}, "species": [{"species": "[Zn(NHMe)2]2", "name": "bis(methylamido)zinc dimer", "formula": "C4H16N4Zn2", "spin": "singlet", "starts_relaxed": {"by the learned potential": 64, "by DFT, until clearly higher": 3}, "in_PBE0-D3(BJ)": {"bonds_to_the_centre": [{"ligand": "NHMe", "count": 2, "distances_Å": {"Zn–N": 1.818}, "bond_order": 0.54, "relaxed_force_constant_N_per_m": 324, "ligand's_intrinsic_charge_e": -0.72}, {"ligand": "NHMe", "count": 2, "binds": "bridging", "distances_Å": {"Zn–N": [1.994, 2.025]}, "sum_of_those_bonds'_orders": 0.58, "ligand's_intrinsic_charge_e": -0.67}], "angles_degrees": {"N–Zn–N": [91, 130, 139]}, "distance_between_the_centres_Å": 2.823, "bond_order_between_the_centres": 0.0, "centre's_charge_e": {"intrinsic": 1.39, "Bader": 1.11}, "dipole_moment_D": 0.32, "highest_filled_level_eV": -5.55, "orbital_gap_eV": 4.95, "zero_point_energy_kJ_per_mol": 569.2, "entropy_at_298_K_J_per_mol_K": 560, "strongest_harmonic_infrared_bands_[cm⁻¹,km/mol]": [[599, 150], [793, 153], [1144, 208], [2967, 348], [3013, 150]], "atoms_Å": "Zn 0.000 0.000 0.000; C 1.794 -1.906 1.291; N 1.558 -0.890 0.295; H 2.081 -2.876 0.859; H 2.577 -1.631 2.012; H 0.886 -2.082 1.873; H 2.379 -0.697 -0.253; C -0.640 1.155 -2.672; N -0.728 1.392 -1.229; H -1.198 1.900 -3.249; H 0.394 1.155 -3.034; H -1.065 0.179 -2.915; H -0.331 2.305 -1.039; Zn -2.545 1.166 -0.363; C -4.366 2.940 -1.792; N -4.131 1.962 -0.759; H -4.790 3.878 -1.407; H -5.040 2.583 -2.584; H -3.425 3.205 -2.282; H -4.974 1.715 -0.270; C -2.415 -1.541 0.875; N -1.810 -0.206 0.883; H -1.846 -2.257 1.477; H -2.441 -1.930 -0.145; H -3.446 -1.535 1.243; H -1.800 0.124 1.841"}}, {"species": "Zn(NHMe)2", "name": "bis(methylamido)zinc", "formula": "C2H8N2Zn", "spin": "singlet", "starts_relaxed": {"by the learned potential": 32, "by DFT, until clearly higher": 1}, "in_PBE0-D3(BJ)": {"bonds_to_the_centre": [{"ligand": "NHMe", "count": 2, "distances_Å": {"Zn–N": 1.788}, "bond_order": 0.56, "relaxed_force_constant_N_per_m": 320, "ligand's_intrinsic_charge_e": -0.67}], "angles_degrees": {"N–Zn–N": [176]}, "centre's_charge_e": {"intrinsic": 1.34, "Bader": 1.06}, "dipole_moment_D": 0.67, "highest_filled_level_eV": -6.06, "orbital_gap_eV": 5.59, "zero_point_energy_kJ_per_mol": 280.6, "entropy_at_298_K_J_per_mol_K": 377, "strongest_harmonic_infrared_bands_[cm⁻¹,km/mol]": [[382, 106], [693, 64], [1147, 201], [2983, 261], [3028, 97]], "atoms_Å": "Zn 0.000 0.000 0.000; C -1.640 -2.368 -0.275; N -1.515 -0.949 -0.029; H -1.725 -2.969 0.641; H -0.767 -2.739 -0.816; H -2.513 -2.596 -0.898; H -2.333 -0.564 0.414; C 1.931 1.854 -1.098; N 1.536 0.912 -0.074; H 2.992 1.750 -1.356; H 1.761 2.904 -0.822; H 1.369 1.675 -2.017; H 2.081 1.010 0.766"}}], "notes_on_the_results": {"remarks": ["The dimer is bridged by 2 NHMe."]}, "run_times": ["search over shapes, conformers and spins, with the learned potential OrbMol-v2, 2 runs (13 to 26 atoms): 78 to 444 s each on 4 vCPUs (AMD EPYC).", "PBE0-D3(BJ) relaxations and vibrations, in the DFT code (26 atoms): 470 s on 16 vCPUs (AMD EPYC).", "single points in four functionals, with PBE0's charges and bond orders, in the DFT code (26 atoms): 191 s on 16 vCPUs (AMD EPYC).", "PBE0-D3(BJ) relaxations and vibrations, in the DFT code (13 atoms): 176 s on 4 vCPUs (AMD EPYC).", "single points in four functionals, with PBE0's charges and bond orders, in the DFT code (13 atoms): 129 s on 4 vCPUs (AMD EPYC).", "CCSD(T) in a triple-zeta basis, and MP2 in a quadruple-zeta one, in the DFT code (26 atoms): 41 s on one H200.", "CCSD(T) in a triple-zeta basis, and MP2 in a quadruple-zeta one, in the DFT code (13 atoms): 106 s on 16 vCPUs (AMD EPYC)."]}